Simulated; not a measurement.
{"formula": "LaSb3Te6", "space_group": "P2_1/m", "property": "point defect", "of": {"defect": "Sn on Sb's site", "site": ["Sb", "2e", 0.6073, 0.25, 0.1432]}, "method": {"name": "r²SCAN+rVV10 supercell at one k-point, searched from several starting structures in PBEsol, corrected for its size, and set against HSE06's band edges", "program": "VASP 6.6.1, with our DFT code for the band edges and the permittivity, and pydefect 0.10.1 for the correction"}, "notes": ["Only the nearest neighbours are listed, so longer bonds may be left out.", "The remaining notes are on the crystal's structure and ground state.", "Without spin–orbit coupling, a narrow gap in r²SCAN+rVV10 of a compound of Sb, Te, Hg or Tl can be too wide as well as too narrow.", "With spin–orbit coupling a gap in r²SCAN+rVV10 is usually too narrow, so it needn't be nearer the real one than the gap without."], "caution": "Some of these results are doubtful; see the notes after them.", "values": {"host_band_gap_eV": 0.83, "stable_charges": [0, -1], "transition_levels": [{"charges": "0/-1", "above_valence_band_eV": 0.01, "below_conduction_band_eV": 0.83, "kind": "shallow acceptor"}], "formation_energy_with_fermi_level_at_valence_band_top_eV": {"0": 0.47, "-1": 0.47}, "formation_energy_with_fermi_level_in_mid_gap_eV": 0.05, "growth_for_these_energies": {"favours_the_defect": "most", "chemical_potentials_from_elements_at_0_K_eV": {"Sn": -0.45, "Sb": -0.02}, "in_equilibrium_with": ["the phases into which the crystal would decompose, in its place", "solid Sb₈Te₉", "solid Sb₂Te₃ from the Materials Project", "solid SnSb₆Te₁₀ (structure by analogy)"]}}, "structure": {"cell": {"a": 13.04, "b": 4.298, "c": 13.028, "beta": 109.71}, "sites": [["La", "2e", 0.1941, 0.25, 0.0425], ["Sb", "2e", 0.3466, 0.25, 0.4537], ["Sb", "2e", 0.6073, 0.25, 0.1432], ["Sb", "2e", 0.9508, 0.25, 0.6917], ["Te", "2e", 0.1286, 0.25, 0.476], ["Te", "2e", 0.2346, 0.25, 0.798], ["Te", "2e", 0.5659, 0.25, 0.3867], ["Te", "2e", 0.6013, 0.25, 0.9208], ["Te", "2e", 0.756, 0.25, 0.7456], ["Te", "2e", 0.9743, 0.25, 0.1141]], "relaxed_in": "r²SCAN+rVV10", "starting_structure": "a guess, made by putting other elements into a known structure and scaling its cell"}, "ground_state": {"method": "r²SCAN+rVV10", "program": "our DFT code", "energy_above_hull_meV_per_atom": 33, "magnetic_order": "none"}, "notes_on_the_results": {"notes": ["Charges from +1 to −1 were calculated, in a supercell of 60 atoms whose images lie 12.9 Å apart. There, at one mean-value k-point, away from Γ, VASP relaxed ten defect structures with PBEsol, and then, with r²SCAN+rVV10, the best at each charge that the defect held. A relaxation stops, often at its first step in the second functional, once it is predicted to gain under 4 meV more in the first or 8 meV in the second, and that gain is counted. One that runs out of steps may have up to 50 meV left. The size correction (after Kumagai and Oba) uses a static permittivity of 23 to 55 by axis. Of three sites it is on the one that is lowest at a charge of −1, by 0.01 and 0.07 eV in PBEsol. Its other charges were started only there, and on another site its levels may differ.", "Aligned by the mean electrostatic potential, HSE06's valence-band top lies 0.13 eV below r²SCAN+rVV10's, and its conduction-band bottom 0.11 eV above r²SCAN+rVV10's, whose gap is 0.59 eV with the supercell's settings. These values leave out spin–orbit coupling, which narrows the ground state's gap by 0.18 eV. Unless it is said below, a deep level stays put while those edges move, so its depth changes by that edge's shift.", "The level (0/−1) is shallow: no deeper state of its hole was found by a search that began in PBEsol, and a hydrogen-like model with a calculated band mass of 0.64 free-electron masses binds it by under 0.01 eV.", "At a charge of −1, it has 6 Te at 2.98 to 3.34 Å, where Sb had 6 Te at 2.87 to 3.39 Å.", "These energies put the crystal 33 meV per atom above its competing phases of other formulas, so it is taken as level with them, which narrows the chemical potentials' range or fixes them.", "With the Fermi level less than 0.36 eV below the conduction-band bottom its energy is below zero, so it would form until it had pushed the Fermi level back.", "The remaining notes are on the crystal's structure and ground state.", "The ground state's band edges weren't searched for again with spin–orbit coupling, so its gap with that may be too wide."], "on_the_method": {"known_error": "Twenty donors' levels were 0.15 eV from measured ones on average, but the seven deeper than 0.1 eV were 0.4 off and the worst 1.4; formation energies were 0.5 eV off for Schottky and Frenkel pairs, nearly all in halides, and a like calculation of neutral oxygen vacancies was 0.8 eV off."}}, "run_times": {"this_property": ["Our DFT code, r²SCAN single point (20 atoms, 18 k-points): 24 s on 4 vCPUs (AMD EPYC).", "Our DFT code, r²SCAN single point (20 atoms, 56 k-points): 14 s on 16 vCPUs (AMD EPYC).", "Our DFT code, r²SCAN single point with band energies, 5 runs (20 atoms): from 13 s (36 k-points, bands at 4 k-points) to 44 s (40 k-points, bands at 86 k-points) on 16 vCPUs, summing to 2.1 min.", "Our DFT code, HSE06 single point with band energies (20 atoms, 18 k-points, bands at 3 k-points): 3.8 min on 32 vCPUs (Intel Xeon).", "Our DFT code, r²SCAN DFPT Γ-point phonons, permittivity and Born charges with their ground state (20 atoms, 56 k-points, 312-point k-mesh for the density and further k-points of its own for the field's response): 5.5 min on 32 vCPUs (AMD EPYC).", "pydefect, finite-size charge corrections, 9 runs: 2 to 3 s each on 4 vCPUs (AMD EPYC), summing to 21 s.", "Its runs, timed or not, include those on the perfect crystal, and any on an element, but not those behind its hull of competing phases."]}}